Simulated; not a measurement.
{"formula": "Sr4YTi3O12", "space_group": "Im-3m", "property": "band gap", "method": {"name": "HSE06, without phonons or spin–orbit coupling", "program": "dft", "known_error": "In our tests HSE06 and r²SCAN disagreed on which magnets are half-metals, as on Co₂MnSi and Co₂FeSi, and we have no test of one spin's gap against measurement."}, "notes": ["HSE06 exaggerates a metal's splitting of the spins, and can make a half-metal of one that really has no such gap, or no moments.", "The calculation keeps the crystal's symmetry, so it could miss a gap that needs orbitals or charges to order, or atoms to pair.", "The remaining notes are on the crystal's structure and ground state.", "Without a U, r²SCAN can turn an insulating oxide or halide with moments into a metal.", "r²SCAN can give a metal moments that are too large, or that the real one lacks, and can choose the wrong order."], "caution": "The crystal's structure or ground state is in some doubt; see the notes after the results.", "values": {"band_gap_eV": 0.0, "gap_of_one_spin_eV": 4.25, "sizes_of_the_largest_moments_within_atomic_spheres_μB": {"O": 0.12}}, "structure": {"cell": {"a": 8.044}, "sites": [["Sr", "8c", 0.25, 0.25, 0.25], ["Y", "2a", 0, 0, 0], ["Ti", "6b", 0, 0.5, 0.5], ["O", "12d", 0.25, 0, 0.5], ["O", "12e", 0.2674, 0, 0]], "relaxed_in": "r²SCAN", "starting_structure": "a calculated one from the Alexandria database"}, "ground_state": {"method": "r²SCAN", "program": "dft", "energy_above_hull_meV_per_atom": 99, "band_gap_eV": 0.0, "magnetic_order": "ferromagnetic", "kind_of_order_is_decided_in_this_method": false}, "notes_on_the_results": {"notes": ["It is a half-metal in HSE06: the majority spin has a gap of 4.25 eV, with the Fermi level about 0.3 eV above the gap's lower edge.", "In r²SCAN it is a half-metal too.", "The remaining notes are on the crystal's structure and ground state.", "The magnetic order is undecided, since the lowest states are too close to rank with confidence.", "The ground state's Fermi level lies about 0.2 eV below a gap of about 2.7 eV, with 1 hole between them for every 20 atoms. A functional without exact exchange, or a high symmetry, can spread out a carrier that the real crystal traps."]}, "run_times": {"this_property": ["HSE06 single point, 2 runs (20 atoms, 4×4×4 k-mesh, spin-polarised): 36 to 50 s each on 16 vCPUs (Intel Xeon).", "PBEsol+U single point (20 atoms, 3×3×3 k-mesh, spin-polarised): 9 s on 4 vCPUs (Intel Xeon).", "Together these used 24 vCPU-minutes."]}}